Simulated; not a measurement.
{"formula": "La2Rh5Zn2Sn", "space_group": "P4/mbm", "property": "optical response and colour of a metal", "method": {"name": "r²SCAN", "program": "dft", "known_error": "In our tests on 21 metals, its reflectance near 633 nm missed the measured one by 4 percentage points in the median, but by 19 to 28 in copper, TiN and AuAl₂, and in an earlier test by 38 in VN."}, "notes": ["The spectrum is that of independent particles, without local fields or spin–orbit coupling. The free electrons' damping isn't calculated, but taken as 0.1 eV. The transitions between bands are smeared by 0.1 eV, and their lifetimes, which would smooth peaks and dips, are left out.", "A reflectance is a flat surface's at normal incidence, and the colour is that of its mirror reflection in daylight. They and ε are means over polarisations. The film is free-standing and has that mean ε, and the sunlight is AM1.5G. The sphere is far smaller than the wavelength, and a value for a range is a mean over photon energy. The dip is the lowest clear local minimum from 390 to 750 nm, and its place is only rough.", "r²SCAN misplaces the f levels of La, so the transitions from or to them are unreliable.", "The lowest plasmon is taken as the first energy at which ε₁ rises through zero with an ε₂ under 2, or under 5 if that zero is sharp. The strongest peak of energy loss can lie far higher. Over 8 eV ε₁ often grazes zero, so the plasmon can be many eV wide, and another zero could have counted. Its energy hasn't been tested against measurement."], "structure": {"cell": {"a": 9.846, "c": 3.663}, "sites": [["La", "4g", 0.1758, 0.6758, 0], ["Rh", "2c", 0, 0.5, 0.5], ["Rh", "8j", 0.0664, 0.2078, 0.5], ["Zn", "4g", 0.3782, 0.8782, 0], ["Sn", "2a", 0, 0, 0]], "relaxed_in": "r²SCAN", "starting_structure": "a calculated one from the Alexandria database"}, "values": {"unscreened_plasma_energy_of_free_electrons_eV": 3.78, "least_unscreened_plasma_energy_over_polarisations_eV": 3.03, "polarisation_of_plasmon_and_onset": "along c", "lowest_plasmon_eV": 11.35, "interband_onset_eV": null, "reflectance_percent": {"450 nm": 43, "550 nm": 52, "633 nm": 51, "650 nm": 51}, "permittivity_at_633_nm": {"ε1": 2.8, "ε2": 19}, "dip_in_reflectance": {"wavelength_nm": 440, "reflectance_percent": 43}, "interband_ε2": {"0.5 eV": 49, "0.75 eV": 27, "1 eV": 22, "1.25 eV": 26, "1.5 eV": 22, "2 eV": 19, "3 eV": 13, "5 eV": 10}, "colour_CIELAB": {"L*": 77, "a*": -2, "b*": 7, "C*": 8}, "sunlight_absorbed_by_an_opaque_piece_percent": 46, "daylight_through_a_10_nm_film_percent": 25, "width_of_hyperbolic_range_eV": 0.0, "absorption_of_a_small_sphere_in_water_um2_per_um3": {"400 to 700 nm": 15, "700 to 1350 nm": 5.7}, "mean_interband_ε2_from_800_to_2500_nm": 26}, "ground_state": {"method": "r²SCAN", "program": "dft", "energy_above_hull_meV_per_atom": 40, "magnetic_order": "none"}, "notes_on_the_results": {"notes": ["The free electrons' plasma energy is 3.78 eV (3.0 across c and 4.9 along c). The plasmon is given for light polarised along c, where the crystal conducts best. That polarisation's ε₁ first rises through zero at 1.02 eV, but with an ε₂ of 29 that is too damped to count as a plasmon. The lowest zero that is sharp, or has little loss, is the plasmon at 11.35 eV.", "For light polarised along c, the ε₂ of the transitions between bands is already over 1 at 0.3 eV, the lowest energy that is looked at, so no onset is given. A clear window, in which it stays under 1 just above the plasmon, is looked for only where the plasmon lies under 5 eV.", "At 633 nm, depending on the polarisation, it reflects 50% across c and 53% along c, a contrast of 3 points.", "The absorption of a small sphere of it in water has no strong, clear peak between 0.5 and 5 eV, but rises to 53 μm² per μm³ by 5 eV. The sphere's plasmon needs ε₁ near −3.5 and a small ε₂.", "From 2.10 eV to 3.09 eV, ε₁ is negative for one polarisation and positive for another, and that is the widest of several such stretches. But to count as hyperbolic it has to be larger in size than ε₂ in both, and no such range is 0.05 eV wide. Within that stretch it comes nearest at 2.53 eV, where ε is 2.1 + 13i across c and −2.3 + 14i along c."]}, "run_times": {"this_property": ["r²SCAN single point with independent-particle optics (20 atoms, 192 k-points, 96-point k-mesh for the optics, 352 bands, k·p interpolation between the k-points): 5.8 min on 4 vCPUs (Intel Xeon)."]}}